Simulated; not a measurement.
{"formula": "C15H16FeO2", "space_group": "P2_1", "property": "effective masses", "method": {"name": "r²SCAN+rVV10 without spin–orbit coupling or phonons, as the bare bands' conductivity masses, averaged over each edge's carriers at 300 K", "program": "The DFT code and BoltzTraP2 26.3.1"}, "notes": ["A carrier's mass is the harmonic mean over directions.", "The distance to the next band is the least at one k-point, among the states within 0.1 eV of the edge.", "A density-of-states mass gives the effective density of states at 300 K, and can lie under the conductivity mass where a band isn't parabolic.", "Values are capped at 50 mₑ. A heavier mass is only rough, and the interpolation's noise can make it far too light.", "Coordinates of k are in the reciprocal axes of the conventional cell.", "The remaining notes are on the crystal's structure and ground state.", "In a crystal of molecules, the gap in r²SCAN+rVV10 was typically 35 to 45% narrower than by G₀W₀ in our tests."], "values": {"electron_mass_mₑ": 8.7, "electron_masses_by_direction_mₑ": {"along b": 4.0, "at 15° from [101]": 16, "at 8° from [10−1]": 32}, "electron_density_of_states_mass_mₑ": 10, "effective_density_of_conduction_states_at_300_K_per_cm3": 7.9e+20, "conduction_bottom_at": "zone-boundary point k = (0.5, 0, −0.5)", "distance_to_the_next_conduction_band_eV": 0.0, "hole_mass_mₑ": "over 50", "hole_masses_by_direction_mₑ": {"at 3° from a": "over 50", "at 3° from the normal to the ab plane": "over 50", "along b": "over 50"}, "hole_density_of_states_mass_mₑ": 35, "effective_density_of_valence_states_at_300_K_per_cm3": 5.2e+21, "valence_top_at": "zone-boundary point k = (0, 0, 0.5)", "distance_to_the_next_valence_band_eV": 0.0}, "structure": {"cell": {"a": 5.629, "b": 12.446, "c": 8.517, "beta": 99.05}, "sites": [["Fe", "2a", 0.1299, 0.0006, 0.1172], ["H", "2a", 0.0399, 0.5262, 0.5927], ["H", "2a", 0.0554, 0.6959, 0.7919], ["H", "2a", 0.0381, 0.8355, 0.3689], ["H", "2a", 0.1094, 0.0623, 0.803], ["H", "2a", 0.1435, 0.7738, 0.0955], ["H", "2a", 0.1456, 0.8293, 0.5752], ["H", "2a", 0.1685, 0.6527, 0.3685], ["H", "2a", 0.2783, 0.3703, 0.8897], ["H", "2a", 0.3078, 0.5478, 0.0769], ["H", "2a", 0.2765, 0.4645, 0.4299], ["H", "2a", 0.384, 0.8933, 0.9075], ["H", "2a", 0.3528, 0.1958, 0.0801], ["H", "2a", 0.3813, 0.67, 0.5417], ["H", "2a", 0.3905, 0.3521, 0.3389], ["H", "2a", 0.3758, 0.5282, 0.7963], ["H", "2a", 0.4631, 0.9793, 0.6594], ["C", "2a", 0.0571, -0.0017, 0.8759], ["C", "2a", 0.08, 0.847, 0.0346], ["C", "2a", 0.092, 0.14, 0.2363], ["C", "2a", 0.0996, 0.05, 0.3408], ["C", "2a", 0.1458, 0.3975, 0.9597], ["C", "2a", 0.1599, 0.4913, 0.0576], ["C", "2a", 0.2054, 0.909, 0.933], ["C", "2a", 0.196, 0.8195, 0.4574], ["C", "2a", 0.2986, 0.7089, 0.4312], ["C", "2a", 0.3094, 0.1406, 0.1694], ["C", "2a", 0.3212, 0.9943, 0.3387], ["C", "2a", 0.4024, 0.8967, 0.4347], ["C", "2a", 0.4411, 0.4246, 0.4088], ["C", "2a", 0.4519, 0.0512, 0.2334], ["C", "2a", 0.4977, 0.7302, 0.3359], ["O", "2a", 0.3984, 0.1675, 0.7379], ["O", "2a", 0.4451, 0.3349, 0.658]], "relaxed_in": "r²SCAN+rVV10", "starting_structure": "a measured one from the Crystallography Open Database"}, "ground_state": {"method": "r²SCAN+rVV10", "program": "dft", "energy_above_hull_meV_per_atom": 181, "magnetic_order": "none"}, "notes_on_the_results": {"notes": ["The valence band comes within 0.02 eV of its top at the zone-boundary point k = (0.5, 0, −0.5) too.", "Holes, whose edge lies at the zone-boundary point k = (0, 0, 0.5): 88 mₑ at 3° from a, 420 at 3° from the normal to the ab plane and 520 along b, with a harmonic mean of 190. Their band comes within 0.02 eV of that edge at the zone-boundary point k = (0.5, 0, −0.5), where the gap counts as direct. Their density-of-states mass, with all bands and valleys, is 35.0 mₑ. At the edge's own wavevector, the next band lies 0.01 eV lower. Among the states within 0.1 eV of the edge, that vertical distance falls to zero.", "The remaining notes are on the crystal's structure and ground state.", "Its volume ends 7% smaller than in the measured structure from which it began. The calculation leaves out thermal and zero-point expansion."], "on_the_method": {"known_error": "We have no test on crystals of molecules or on bands as narrow as its electrons' and holes', whose masses depend strongly on the functional, and whose real carriers often hop as small polarons."}}, "run_times": {"this_property": ["r²SCAN+rVV10 single point with band energies, 6 runs (68 atoms, 16 k-points): from 7 s (bands at 1 k-point) to 2.1 min (bands at 320 k-points) on 16 vCPUs, summing to 7.9 min.", "BoltzTraP2, band interpolation and Boltzmann transport (68 atoms, 11 bands, 311 irreducible k-points): 4 s on 4 vCPUs (Intel Xeon).", "Together these used 2.1 vCPU-hours."]}}